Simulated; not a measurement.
{"fragment": "HCOO", "formula": "CHO2", "covered_by": "CH2CHCH2*, 3 in the cell, or 2.9 a nm²", "face": "Ru(0001)", "about": "Part of a network of reactions for the thermal atomic layer deposition of Ru on itself. The slab was cut from the crystal at rev-vdW-DF2's lattice (a = 2.711, c = 4.276 Å), and is 6.4 Å thick, with its lowest 50% of atoms held. In rev-vdW-DF2's tests of this slab with Cl, CO and an adatom, a finer k-mesh than the energies' moved an energy of adsorption by up to 0.01 eV (0.5%), a wider cell (where the site was the same) by 0.01 eV (0.6%), and more held layers by 0.07 eV (3.3%), where the percentages are of those energies' mean size.", "method": "Plane-wave PAW DFT in our DFT code. rev-vdW-DF2 made the structures and vibrations, from starts that learned potentials proposed, and r²SCAN+rVV10, optB88-vdW and RPBE are single points on those structures. optB88-vdW is close kin to rev-vdW-DF2, so their agreement shows little. RPBE has no dispersion, so it binds large fragments too weakly, to the slab and to each other. A star marks what is adsorbed. Energies are electronic, with no zero-point energy unless they say so. PET-MAD ran with D3 dispersion. The slab is Ru64, with its lowest 32 atoms held, in a cell of 1.02 nm² by 22.5 Å, with a dipole correction. Its k-mesh is 2×2 shifted for structures and 3×3 shifted for energies, which are extrapolated from a Gaussian smearing of 0.2 eV. Each energy had a search for lower electronic states. rev-vdW-DF2's also tested for a magnet, and the other methods have spin only where it found one. In a bond or a structure the slab's atoms are marked (s) and the layer's (l), and z is from the slab's highest atom under the layer alone. Atoms count as bonded within 1.22 times the sum of their covalent radii plus 0.1 Å, and hollows of different stacking aren't told apart. Wavenumbers are with the slab held still, so by the reduced mass the stretch of a bond to one of its atoms is too low, by up to about half where that atom is much the lighter. The layer is held still too, so the stretch of a heavy atom's bond to one of its light atoms can be several times too low. The layer's copies are spectators, and whatever the equation names is added to them. Every structure has that same count, which stay whole on the slab but are arranged anew, and its energy is taken against the layer alone, as its own search arranged it, which needn't be the lowest way. What is added can squeeze the spectators into the rest of a small cell, which can cost more than on a wide face at this coverage. Only a metal atom that is added, bare or in a complex, may bond to spectators, and not if one of its ligands is their like. Any other bond to one counts as another species, and so as another step. Whether such a layer would form, or last at a process's temperature, isn't tested here.", "the_layer_alone_in_rev-vdW-DF2": {"copies_by_their_bonds": {"C to 1 Ru (×3)": 2, "C to 1 Ru; C to 2 Ru (×2)": 1}}, "known_errors": ["Against 9 binding energies of H, O and small molecules on Ru, Rh and Ir, derived from measurements, the mean absolute error was 0.33 eV (29% of the mean size) in rev-vdW-DF2, 0.49 (43%) in r²SCAN+rVV10, 0.33 (29%) in optB88-vdW and 0.29 (25%) in RPBE. In rev-vdW-DF2, all of them were too strong. RPBE's error is mostly that of NH₃ and two alkanes, which it binds too weakly or not at all. In rev-vdW-DF2, 7 differences between them of over 0.2 eV (0.61 on average) were 25% off, and 100% had the right sign. So rev-vdW-DF2 missed our pass mark (0.2 eV and 25%, with differences under 50% off and 85% right in sign). Trends between faces are barely tested. No measured case had a halogen, a precursor or a large ligand, or was on Mo or a compound.", "That check is of clean faces. Among spectators only two values were checked, water's binding among O on Ru and CO's barrier to burning among O on Rh (with 0.44 of a layer, against the measured 0.5), and the mean absolute error was 0.18 eV (20% of the mean size) in rev-vdW-DF2, 0.33 (37%) in r²SCAN+rVV10, 0.18 (21%) in optB88-vdW and 0.27 (30%) in RPBE. These are too few for a pass.", "A lower arrangement may exist. A fragment that is no step's reactant has seldom had such a start.", "Of 161 random states and tops on covered faces, a search twice as long from another seed found one lower by over 0.1 eV for 29 (18%), by 1.12 eV at most, and only a higher one for 25. It found one for 1 of the 2 that had none.", "In 14 random cases with no spin in the narrower cells, VASP's r²SCAN+rVV10 gave the saddles' heights over their two ends within 0.008 eV of this program's on average (1.0% of their mean size), and 0.04 eV at worst."], "search": "The learned potential PET-MAD relaxed 72 starts, and then 32 changes to the lowest. Some were set aside, as it bonded to a spectator (3 starts). Another learned potential relaxed the lowest again. DFT relaxed 5 of the proposed structures.", "reaction": "2 H2O(g) + CH4(g) → HCOO* + 3.5 H2(g)", "its_energy_eV": {"covered": {"rev-vdW-DF2": 0.51, "r²SCAN+rVV10": 0.54, "optB88-vdW": 0.28, "RPBE": 1.56, "range": "1.28 eV, 177% of their mean size (0.26 eV without RPBE)", "signs": "agree"}, "clean": {"rev-vdW-DF2": 0.67, "r²SCAN+rVV10": 0.73, "optB88-vdW": 0.54, "RPBE": 1.57}}, "rise_from_the_clean_face_eV": {"rev-vdW-DF2": -0.17, "r²SCAN+rVV10": -0.19, "optB88-vdW": -0.26, "RPBE": -0.01, "range": "0.25 eV, 159% of their mean size (0.09 eV without RPBE)", "signs": "too near zero to tell"}, "in_rev-vdW-DF2": {"bonded": "O to 1 Ru (×2)", "bonded_on_the_clean_face": "O to 1 Ru (×2)", "bonds_to_the_slab_Å": {"O1–Ru(s)": [2.15], "O4–Ru(s)": [2.15]}, "own_bonds_Å": {"O1–C2": 1.27, "C2–H3": 1.11, "C2–O4": 1.27}, "bader_charge_e": -0.65, "bader_charges_e": {"O1": -1.14, "C2": 1.56, "H3": 0.06, "O4": -1.13}, "work_function_eV": {"the_layer_alone": 3.92, "with_it": 3.89}, "wavenumbers_cm-1": "102 135 155 287 315 323 745 948 1295 1324 1502 2920", "to_the_nearest_spectators_Å": ["O1–H(l) 2.27", "O4–H(l) 2.31", "O1–H(l) 2.79"], "structure_Å": "O1 0.00 0.00 2.11; C2 -0.67 0.92 2.66; H3 -0.72 0.89 3.77; O4 -1.28 1.87 2.09; Ru(s) 0.14 -0.18 -0.03; Ru(s) -1.22 2.13 -0.04; H(l) 1.56 -1.58 2.54; H(l) -0.84 4.09 2.54; H(l) 2.69 0.65 2.50"}, "run_times": ["a search for a fragment's layers with the learned potential PET-MAD (136 atoms): 3,846 s on 16 vCPUs (AMD EPYC).", "anneals by molecular dynamics, and relaxations with a learned potential, and not DFT (88 atoms): 125 s on one shared H100.", "relaxations with a learned potential, and not DFT, 2 runs (88 to 92 atoms): 2 s each on one shared H100.", "rev-vdW-DF2 relaxation of a slab in our DFT code, 9 runs (88 to 92 atoms): 64 to 202 s each on 16 vCPUs (AMD EPYC, Intel Xeon).", "rev-vdW-DF2 single point on a slab in our DFT code, with a search for lower electronic states, 4 runs (88 to 92 atoms): 33 to 585 s each on 16 vCPUs (AMD EPYC, Intel Xeon).", "a search for a fragment's poses with the learned potential PET-MAD (68 atoms): 210 s on 16 vCPUs (AMD EPYC).", "a search for a fragment's poses among spectators with the learned potential PET-MAD (92 atoms): 340 s on 16 vCPUs (AMD EPYC).", "r²SCAN+rVV10 single point on a slab in our DFT code, with a search for lower electronic states, 2 runs (88 to 92 atoms): 179 to 297 s each on 16 vCPUs (Intel Xeon).", "optB88-vdW single point on a slab in our DFT code, with a search for lower electronic states, 2 runs (88 to 92 atoms): 63 to 106 s each on 16 vCPUs (AMD EPYC, Intel Xeon).", "RPBE single point on a slab in our DFT code, with a search for lower electronic states, 2 runs (88 to 92 atoms): 78 to 189 s each on 16 vCPUs (Intel Xeon).", "rev-vdW-DF2 force constants of an adsorbate by finite differences in our DFT code (92 atoms): 327 s on 16 vCPUs (AMD EPYC)."]}